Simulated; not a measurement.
{"formula": "Y6Ru5Cu", "space_group": "Cmmm", "property": "Mössbauer parameters", "of": {"nucleus": "99Ru"}, "method": {"name": "r²SCAN", "program": "dft", "known_error": "In our tests its isomer shifts missed 11 measured ones by 0.06 mm/s on average, of a range of 1.9."}, "notes": ["The parameters are for atoms at rest. Velocities are for the γ ray of 89.4 keV. The coupling is eQVzz, for the excited level's tabulated quadrupole moment Q of +231 mb (Stone, IAEA, INDC(NDS)-0833, 2021). A site's number counts its element's sites in the structure's order.", "The isomer shift is against Ru metal, from the density at the nucleus by a straight line that is fitted to the measured shifts of 11 sites. Four of those are complex ions, which we calculated in salts of our own choice. We haven't compared this nucleus's calculated couplings with measured ones."], "structure": {"cell": {"a": 4.819, "b": 14.413, "c": 6.799}, "sites": [["Y", "4k", 0, 0, 0.2451], ["Y", "8n", 0, 0.3313, 0.2476], ["Ru", "2b", 0.5, 0, 0], ["Ru", "4i", 0, 0.1659, 0], ["Ru", "4j", 0, 0.1652, 0.5], ["Cu", "2c", 0.5, 0, 0.5]], "relaxed_in": "r²SCAN", "starting_structure": "a calculated one from the Alexandria database"}, "values": {"sites": {"Ru1": {"isomer_shift_mm_per_s": -0.11, "quadrupole_coupling_mm_per_s": 0.48, "Vzz_1e21_V_per_m2": 6.2, "asymmetry": 0.04, "Vzz_axis": "along c"}, "Ru2": {"isomer_shift_mm_per_s": -0.18, "quadrupole_coupling_mm_per_s": 0.03}, "Ru3": {"isomer_shift_mm_per_s": -0.16, "quadrupole_coupling_mm_per_s": -0.17, "Vzz_1e21_V_per_m2": -2.23, "asymmetry": 0.25, "Vzz_axis": "along c"}}, "mean_isomer_shift_mm_per_s": -0.16}, "ground_state": {"method": "r²SCAN", "program": "dft", "energy_above_hull_meV_per_atom": 15, "magnetic_order": "none"}, "notes_on_the_results": {"notes": ["At Ru2, a coarser mesh of k-points changes the quadrupole coupling by 0.01 mm/s.", "So its gradient, in 10²¹ V/m², isn't given as a value: Vzz = +0.37 along b and η = 0.27.", "By Löwdin's projections, Ru1's d orbitals hold 7.61 electrons, and dxy + dx²−y² − (dxz + dyz)/2 − dz² is −0.03, with z along the axis of Vzz; Ru2's d orbitals hold 7.56 electrons, and dxy + dx²−y² − (dxz + dyz)/2 − dz² is 0.00, with z along the axis of Vzz; Ru3's d orbitals hold 7.61 electrons, and dxy + dx²−y² − (dxz + dyz)/2 − dz² is +0.03, with z along the axis of Vzz. These counts move charge from anions to cations, so they compare only between sites with like neighbours, and to about 0.03 electron. A positive imbalance makes Vzz more positive, but uneven p orbitals, which aren't counted, often outweigh it."]}, "run_times": {"this_property": ["r²SCAN single point with electric field gradients, 2 runs (12 atoms): 14 s (420 k-points) and 23 s (900 k-points) on 16 vCPUs (AMD EPYC).", "r²SCAN single point (12 atoms, 420 k-points): 18 s on 16 vCPUs (AMD EPYC).", "Together these used 15 vCPU-minutes."]}}